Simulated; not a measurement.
{"formula": "LiCuZrS3", "space_group": "P2_1/m", "property": "Bader charges", "method": {"name": "r²SCAN, with Bader's analysis of the density", "program": "our DFT code", "known_error": "In our tests on over 100 crystals, our DFT code's and VASP's mean charges of an element differed by 0.01 e in the median, and by about 0.3 e at most, in perchlorates, where our DFT code's match a calculation with all the electrons."}, "notes": ["Sites are numbered by element in the order of the structure's list, and are given only where an element's atoms differ by 0.05 e or more.", "A Bader charge is not an oxidation state: in a salt it's usually smaller, and in an alloy it also counts how the atoms share the space.", "Our own script averages the atoms' charges, and gives any maximum of the density on a bond between two like atoms of a non-metal or metalloid to those atoms.", "The remaining notes are on the crystal's structure and ground state.", "r²SCAN puts Cu's and Ag's filled d levels too high, so such a compound's gap is typically 0.6 to 1.1 eV too narrow, and can close."], "structure": {"cell": {"a": 7.561, "b": 3.503, "c": 8.082, "beta": 102.99}, "sites": [["Li", "2e", 0.1395, 0.25, 0.1626], ["Cu", "2e", 0.5941, 0.25, 0.5902], ["Zr", "2e", 0.6873, 0.25, 0.2334], ["S", "2e", 0.1026, 0.25, 0.8506], ["S", "2e", 0.2551, 0.25, 0.507], ["S", "2e", 0.5741, 0.25, 0.8647]], "relaxed_in": "r²SCAN", "starting_structure": "a calculated one from the Alexandria database"}, "values": {"mean_charges_e": {"Li": 0.9, "Cu": 0.41, "Zr": 2.13, "S": -1.15}, "charges_of_unlike_sites_e": {"S1": -1.27, "S2": -1.04, "S3": -1.14}, "mean_basin_volumes_Å3": {"Li": 3.6, "Cu": 12.1, "Zr": 12.7, "S": 25.3}}, "ground_state": {"method": "r²SCAN", "program": "our DFT code", "energy_above_hull_meV_per_atom": 72, "magnetic_order": "none"}, "notes_on_the_results": {"notes": ["The remaining notes are on the crystal's structure and ground state.", "Started from a learned potential's guess instead, DFT relaxes the crystal into another form, with space group P2_1/m and 18.09 Å³ per atom, which is 4 meV per atom lower.", "The crystal lies 72 meV per atom above another structure of this formula, one from our own calculations in space group P2_1/m too but with its atoms arranged differently."]}, "run_times": {"this_property": ["Our DFT code, r²SCAN single point with Bader charges (12 atoms, 180 k-points): 28 s on 4 vCPUs (Intel Xeon)."]}}